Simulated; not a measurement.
{"formula": "Mg2FeNbO6", "space_group": "R3", "property": "refractive index and optical absorption", "method": {"name": "r²SCAN+U by independent particles, moved to HSE06's gap, without excitons, local fields, phonons or spin–orbit coupling", "program": "dft", "known_error": "We have no test on magnets, and in our tests on 54 other crystals with direct gaps over 1.2 eV, it missed the refractive index measured below the gap by 3% on average."}, "notes": ["In a magnet one shift for all transitions is crude, and those within an ion's own shell, which colour many such crystals, are missing.", "The onsets share the error of HSE06's gap. In our tests on 44 magnetic insulators of 3d metals, HSE06 missed the measured gap, mostly an edge of absorption, by 0.7 eV on average, and was usually too wide.", "The remaining notes are on the crystal's structure and ground state.", "In our tests on oxides, the gap in r²SCAN with a U missed measured ones by 0.5 eV on average, and was about as often too wide as too narrow.", "r²SCAN+U can choose the wrong magnetic order, or give one to a crystal that really has none."], "structure": {"cell": {"a": 5.14, "c": 13.893}, "sites": [["Mg", "3a", 0, 0, 0], ["Mg", "3a", 0, 0, 0.4965], ["Fe", "3a", 0, 0, 0.7126], ["Nb", "3a", 0, 0, 0.2086], ["O", "9b", 0.0366, 0.3481, 0.2705], ["O", "9b", 0.0411, 0.6827, 0.7724]], "relaxed_in": "r²SCAN+U (U = 2.5 eV on Fe)", "starting_structure": "a calculated one from the Alexandria database"}, "values": {"refractive_index_at_long_wavelengths": 2.08, "electronic_permittivity": 4.35, "refractive_index_at_589_nm": 2.15, "refractive_index_at_589_nm_by_polarisation": {"across c": 2.18, "along c": 2.1}, "birefringence_at_long_wavelengths": 0.07, "birefringence_at_589_nm": 0.076, "abbe_number": 22, "onset_of_direct_absorption_at_1_per_μm_eV": 4.11, "onset_above_band_gap_eV": 0.18, "onset_of_direct_absorption_at_10_per_μm_eV": 4.19, "direct_absorption_at_589_nm_per_μm": 0, "efficiency_of_an_ideal_solar_cell_0.5_μm_thick_by_direct_absorption_percent": 0.0}, "ground_state": {"method": "r²SCAN+U", "program": "dft", "energy_above_hull_meV_per_atom": 33, "magnetic_order": "antiferromagnetic"}, "notes_on_the_results": {"notes": ["Every transition is moved up by 1.07 eV, which makes the least direct gap 4.11 eV, as in HSE06. The band gap in HSE06 is 3.93 eV, and without phonons nothing is absorbed between the two.", "The transition across r²SCAN+U's least direct gap is weak: its Kane energy 2|p|²/m is 0.05 eV, as a mean over polarisations (0.06 across c and 0.03 along c). The first transition at that point whose mean Kane energy is 1 eV or more lies 2.36 eV higher. But absorption is strong just above that gap, so the transition across the least direct gap doesn't describe the edge.", "Up to 11 eV, the mean ε₂, smoothed, has 5 peaks, of which the lowest in energy and the most prominent are 0.90 at 4.3 eV, 5.4 at 5.5 eV, 5.0 at 6.7 eV and 5.0 at 10.1 eV."]}, "run_times": {"this_property": ["HSE06 single point with band energies (20 atoms, 32 k-points, bands at 5 k-points, spin-polarised): 2.1 min on 16 vCPUs (AMD EPYC).", "r²SCAN+U single point with independent-particle optics, 2 runs (20 atoms, 256 k-points, spin-polarised): 30 s (1 k-point for the optics, 50 empty bands) and 16 min (71 empty bands) on 16 vCPUs (AMD EPYC).", "Together these used 5.0 vCPU-hours."]}}